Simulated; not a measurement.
{"formula": "LuIn2Sn", "space_group": "P4/mmm", "property": "plasma frequency and Fermi velocity", "method": {"name": "r²SCAN", "program": "The DFT code and BoltzTraP2 26.3.1", "known_error": "In our tests on 28 metals, its plasma frequencies missed the measured ones by 13% in the median and were mostly too high, most of all in the magnets Fe and FeSn, at 1.7 and 2.6 times the measured."}, "notes": ["BoltzTraP2 interpolated the bands from 1296 irreducible k-points. The sums over the Fermi surface are at 300 K, without spin–orbit coupling. The plasma frequency is Drude's, unscreened. All electrons are taken to have one mean free path λ, which isn't calculated. Correlations that make electrons heavier are left out.", "The remaining notes are on the crystal's structure and ground state.", "r²SCAN puts grey tin, the reference for Sn, about 0.1 eV per atom too far below white tin, the metal (against the real difference in Mehl et al., arXiv:2010.07168). So a metal's formation energy can be about 0.1 eV too high for each Sn atom, as our fit to measured intermetallics also finds, with a wide scatter. That changes its energy above the hull only where elemental Sn is a competing phase."], "structure": {"cell": {"a": 4.491, "c": 4.807}, "sites": [["Lu", "1a", 0, 0, 0], ["In", "2e", 0, 0.5, 0.5], ["Sn", "1c", 0.5, 0.5, 0]], "relaxed_in": "r²SCAN", "starting_structure": "a calculated one, made by putting other elements into a structure from the Materials Project or the Crystallography Open Database and relaxing it with the learned potential PET-OMat"}, "values": {"plasma_frequency_eV": 7.01, "rms_fermi_velocity_1e5_m_per_s": 10.4, "resistivity_times_mean_free_path_1e-16_ohm_m2": 11.3, "lowest_plasma_frequency_eV": 6.85, "highest_plasma_frequency_eV": 7.31, "resistivity_times_mean_free_path_along_best_axis_1e-16_ohm_m2": 10.5, "resistivity_times_mean_free_path_along_worst_axis_1e-16_ohm_m2": 11.8}, "ground_state": {"method": "r²SCAN", "program": "dft", "energy_above_hull_meV_per_atom": 26, "magnetic_order": "none"}, "notes_on_the_results": {"notes": ["The plasma frequency is 6.85 eV in the ab plane and 7.31 along c, with a root mean square of 7.01. On their own k-mesh, these sums have 0.42 states per eV and atom at the Fermi level.", "The resistivity times λ is 11.8 × 10⁻¹⁶ Ω m² in the ab plane and 10.5 along c, with a harmonic mean of 11.3."]}, "run_times": {"this_property": ["r²SCAN single point with band energies, 6 runs (4 atoms, 432 k-points): from 6 s (bands at 84 k-points) to 46 s (bands at 320 k-points) on 4 vCPUs (Intel Xeon), summing to 1.9 min.", "r²SCAN single point with band energies (4 atoms, 432 k-points, bands at 1,296 k-points): 23 s on 16 vCPUs (Intel Xeon).", "BoltzTraP2, band interpolation and Boltzmann transport, 4 runs (4 atoms, 4 bands): from 8 s (84 irreducible k-points) to 15 s (1,296 irreducible k-points) on 4 vCPUs (AMD EPYC), summing to 46 s.", "Together these used 17 vCPU-minutes."]}}